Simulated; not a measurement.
{"formula": "Ca2Zn3Ga", "space_group": "Fmmm", "property": "relaxed structure and formation energy", "method": {"name": "r²SCAN", "program": "dft", "known_error": "On alloys and other crystals with few anions or none in our tests, it missed measured formation enthalpies by 0.05 eV per atom and volumes by 1.5% on average. Its competing phases and elements may have used any of our builds. Put on one zero, their energies agreed within 0.13 meV per atom in nine of ten, but about one magnetic run in fifty ended in another state."}, "notes": ["A learned potential took the relaxation's first steps, and DFT finished it. No distortion of lower symmetry was looked for, except any that an order of spins or orbitals brings, so the crystal may be unstable against one.", "The hull is built from a list of measured and predicted phases of these elements, in the same method. Most of those were relaxed by a learned potential and then loosely by DFT, which in a few left the potential's cell as it was.", "The states at the Fermi level are averaged over about 0.1 eV.", "A label such as Ca1 counts that element's sites, in the structure's order.", "The formation energy is relative to fcc Ca, hcp Zn and α-Ga."], "structure": {"cell": {"a": 7.461, "b": 8.903, "c": 15.426}, "sites": [["Ca", "8f", 0.25, 0.25, 0.25], ["Ca", "8g", 0.2466, 0, 0], ["Zn", "8i", 0, 0, 0.167], ["Zn", "16m", 0, 0.2486, 0.4167], ["Ga", "8i", 0, 0, 0.3341]], "relaxed_in": "r²SCAN", "before_relaxation": {"source": "a calculated one from the Alexandria database", "space_group": "Fmmm", "cell": {"a": 7.374, "b": 9.049, "c": 15.677}, "sites": [["Ca", "8f", 0.25, 0.25, 0.25], ["Ca", "8g", 0.2482, 0, 0], ["Zn", "8i", 0, 0, 0.167], ["Zn", "16m", 0, 0.2492, 0.4168], ["Ga", "8i", 0, 0, 0.3338]]}}, "values": {"formation_energy_eV_per_atom": -0.375, "energy_above_hull_meV_per_atom": 31, "cohesive_energy_eV_per_atom": 2.28, "band_gap_eV": 0.0, "states_at_fermi_level_per_eV_per_atom": 0.52, "unenhanced_sommerfeld_coefficient_mJ_per_K2_per_mol_of_atoms": 1.22, "density_g_per_cm3": 4.49, "volume_Å3_per_atom": 21.35, "magnetic_order": "none", "dimensions_of_bonding": 3, "is_polar": false, "nearest_neighbours_Å": {"Zn–Ga": 2.55, "Ca–Zn": 3.17}, "neighbours": {"Ca1": "8 Zn (4 at 3.17 and 4 at 3.18 Å), 4 Ga at 3.18 Å and 2 Ca at 3.73 Å", "Ca2": "10 Zn (6 at 3.17 and 4 at 3.18 Å), 2 Ga at 3.18 Å and 2 Ca at 3.68 and 3.78 Å", "Zn1": "1 Ga at 2.58 Å, 2 Zn at 2.58 Å and 6 Ca at 3.17 Å", "Zn2": "1 Ga at 2.55 Å, 2 Zn at 2.57 and 2.58 Å and 6 Ca (2 at 3.17 and 4 at 3.18 Å)", "Ga": "3 Zn (2 at 2.55 and 1 at 2.58 Å) and 6 Ca at 3.18 Å"}, "lowest_mixture_of_other_formulas": [{"formula": "CaZn2", "space_group": "Imma", "share_of_atoms": 0.5, "formation_energy_eV_per_atom": -0.318, "structure_is_from": "the Materials Project"}, {"formula": "CaZnGa", "space_group": "Imm2", "share_of_atoms": 0.5, "formation_energy_eV_per_atom": -0.49, "structure_is_from": "our own calculations"}], "energy_above_that_mixture_meV_per_atom": 29}, "notes_on_the_results": {"notes": ["The crystal lies 31 meV per atom above another structure of this formula, one from the Materials Project in space group Cm. That structure has a formation energy of −0.406 eV per atom and 20.7 Å³ per atom, and is listed with 6 atoms in its primitive cell. On its own mesh of k-points, that structure's gap is zero in r²SCAN.", "No lower state came from starting with parallel spins."]}, "run_times": {"relaxation_and_ground_state": ["The learned potential PET-MAD, first guess at the structure, which DFT may not use (12 atoms): 12 s on 4 vCPUs (AMD EPYC).", "r²SCAN single point, 4 runs (12 atoms): from 14 s (128 k-points, light settings) to 23 s (128 k-points, spin-polarised, light settings) on 4 vCPUs (Intel Xeon), summing to 74 s.", "r²SCAN single point (12 atoms, 400 k-points): 12 s on 16 vCPUs (Intel Xeon).", "r²SCAN relaxation (12 atoms, 189 k-points, 5 steps): 7 s on 16 vCPUs (AMD EPYC).", "r²SCAN single point with band energies (12 atoms, 189 k-points, bands at 160 k-points): 28 s on 16 vCPUs (Intel Xeon).", "Together these used 18 vCPU-minutes."]}}